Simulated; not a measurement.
{"formula": "Cd3BeSe4", "space_group": "P-43m", "property": "phonon spectrum", "method": {"name": "harmonic phonons by finite displacements in r²SCAN+rVV10", "program": "The DFT code for the forces and phonopy 4.13 for the interpolation, with our own scripts for the force constants and sums", "known_error": "In our tests of r²SCAN on insulators without moments, the highest optical frequency at Γ, without any longitudinal shift, was typically 1.3% from the measured one (91 crystals) and the entropy at 298 K 1.2% (62), with nine in ten within about 6 and 4%, but one soft polar mode was 30% too low."}, "notes": ["The force constants are from frozen waves at 5 distinct wavevectors, on a superlattice that is at least 16 Å across.", "The LO–TO splitting is from Born charges and ε∞ found by perturbation theory with r²SCAN.", "The optical frequencies at Γ are without the shift of the longitudinal modes.", "The sums over the modes are given whether or not the crystal survives to each temperature, and leave out anharmonicity and thermal expansion.", "An instability between the calculated wavevectors could be missed, as could a weak one to a uniform strain.", "The Debye temperature is that of a Debye spectrum with the same mean frequency, and can lie far from the usual one, which rests on the sound waves.", "The dispersion's lines are in the reciprocal axes of the conventional cell, and run from Γ up to the wave that doubles the primitive cell. A point with * is interpolated, which is least sure for the lowest branches, and can make a real mode imaginary. At ζ = 0 the longitudinal modes have their shift for that direction.", "The remaining notes are on the crystal's structure and ground state.", "The gap in r²SCAN+rVV10 is typically 20 to 30% too narrow, by our tests."], "values": {"has_imaginary_modes": false, "highest_frequency_cm-1": 446, "optical_frequencies_at_gamma_cm-1": [42, 42, 42, 69, 69, 69, 167, 167, 167, 177, 177, 177, 185, 185, 188, 195, 195, 195, 425, 425, 425], "highest_longitudinal_frequency_at_gamma_cm-1": 446, "frequencies_at_zone_boundary_cm-1": {"R": [35, 35, 35, 40, 40, 54, 54, 54, 121, 161, 161, 161, 172, 172, 183, 183, 183, 196, 196, 196, 199, 435, 435, 435], "X": [41, 41, 48, 48, 57, 70, 84, 84, 94, 131, 155, 155, 170, 178, 182, 182, 192, 196, 196, 209, 212, 411, 411, 446], "M": [42, 45, 48, 48, 62, 75, 75, 79, 108, 143, 143, 152, 164, 178, 185, 185, 189, 194, 202, 206, 206, 417, 417, 437]}, "dispersion_cm-1": {"(ζ, 0, 0)": {"ζ = 0": [0, 0, 0, 42, 42, 42, 69, 69, 70, 167, 167, 176, 177, 177, 185, 185, 188, 195, 195, 195, 195, 425, 425, 446], "ζ = 1/8*": [13, 13, 27, 44, 44, 44, 70, 70, 71, 165, 165, 170, 178, 178, 181, 184, 187, 195, 195, 199, 201, 423, 423, 446], "ζ = 1/4*": [26, 26, 48, 48, 50, 52, 75, 75, 76, 156, 161, 161, 176, 180, 180, 180, 190, 195, 195, 204, 207, 418, 418, 446], "ζ = 3/8*": [36, 36, 49, 49, 55, 67, 81, 81, 85, 140, 157, 157, 171, 178, 181, 181, 191, 195, 195, 208, 211, 413, 413, 446], "ζ = 1/2": [41, 41, 48, 48, 57, 70, 84, 84, 94, 131, 155, 155, 170, 178, 182, 182, 192, 196, 196, 209, 212, 411, 411, 446]}, "(ζ, ζ, 0)": {"ζ = 0": [0, 0, 0, 42, 42, 42, 69, 69, 70, 167, 167, 176, 177, 177, 185, 185, 188, 195, 195, 195, 195, 425, 425, 446], "ζ = 1/8*": [14, 23, 39, 44, 46, 48, 68, 72, 76, 163, 163, 167, 175, 179, 181, 184, 186, 195, 197, 200, 203, 422, 423, 444], "ζ = 1/4*": [27, 43, 46, 53, 55, 66, 68, 78, 89, 149, 152, 159, 172, 175, 181, 185, 189, 194, 201, 205, 206, 419, 421, 437], "ζ = 3/8*": [38, 48, 50, 52, 59, 71, 75, 78, 102, 143, 145, 154, 167, 175, 183, 184, 191, 195, 203, 205, 207, 417, 423, 431], "ζ = 1/2": [42, 45, 48, 48, 62, 75, 75, 79, 108, 143, 143, 152, 164, 178, 185, 185, 189, 194, 202, 206, 206, 417, 417, 437]}, "(ζ, ζ, ζ)": {"ζ = 0": [0, 0, 0, 42, 42, 42, 69, 69, 70, 167, 167, 176, 177, 177, 185, 185, 188, 195, 195, 195, 195, 425, 425, 446], "ζ = 1/8*": [19, 19, 43, 49, 49, 51, 70, 70, 80, 161, 161, 164, 176, 176, 184, 184, 185, 193, 200, 200, 204, 422, 422, 443], "ζ = 1/4": [33, 33, 42, 54, 54, 71, 71, 77, 104, 144, 152, 152, 176, 176, 183, 183, 189, 190, 203, 203, 207, 420, 420, 439], "ζ = 3/8*": [38, 39, 39, 48, 48, 59, 59, 68, 116, 152, 156, 156, 173, 173, 184, 184, 185, 195, 200, 200, 203, 429, 429, 436], "ζ = 1/2": [35, 35, 35, 40, 40, 54, 54, 54, 121, 161, 161, 161, 172, 172, 183, 183, 183, 196, 196, 196, 199, 435, 435, 435]}}, "density_of_states": {"bin_width_cm-1": 25, "percent_of_modes": [1, 14, 15, 6, 2, 5, 13, 21, 11, 0, 0, 0, 0, 0, 0, 0, 7, 5]}, "mean_frequency_cm-1": 166, "mean_frequency_by_element_cm-1": {"Cd": 102, "Be": 409, "Se": 153}, "debye_temperature_of_the_mean_frequency_K": 318, "widest_gap_cm-1": 199, "branch_groups": [{"branches": 9, "range_cm-1": [0, 121], "kinetic_energy_percent": {"Cd": 65, "Se": 34}}, {"branches": 12, "range_cm-1": [131, 212], "kinetic_energy_percent": {"Se": 74, "Cd": 26}}, {"branches": 3, "range_cm-1": [411, 446], "kinetic_energy_percent": {"Be": 95}}], "zero_point_energy_meV_per_atom": 30.8, "vibrational_free_energy_meV_per_atom": {"50 K": 30, "100 K": 24, "200 K": 1, "298 K": -33, "600 K": -180, "1000 K": -434}, "vibrational_entropy_J_per_K_mol_atoms": {"50 K": 6.5, "100 K": 15.3, "200 K": 28.6, "298 K": 37.6, "600 K": 54.4, "1000 K": 67.0}, "isochoric_heat_capacity_J_per_K_mol_atoms": {"50 K": 9.3, "100 K": 16.3, "200 K": 21.6, "298 K": 23.2, "600 K": 24.5, "1000 K": 24.8}, "isochoric_specific_heat_at_298_K_J_per_g_K": 0.28, "mean_on_site_force_constant_N_per_m": {"Cd": 94, "Be": 92, "Se": 127}, "rms_displacement_along_one_axis_at_298_K_Å": {"Cd": 0.133, "Be": 0.12, "Se": 0.113}, "rms_displacement_along_one_axis_at_0_K_Å": {"Cd": 0.046, "Be": 0.073, "Se": 0.044}}, "structure": {"cell": {"a": 5.855}, "sites": [["Cd", "3c", 0, 0.5, 0.5], ["Be", "1a", 0, 0, 0], ["Se", "4e", 0.2238, 0.2238, 0.2238]], "relaxed_in": "r²SCAN+rVV10", "starting_structure": "a calculated one from the Alexandria database"}, "ground_state": {"method": "r²SCAN+rVV10", "program": "dft", "energy_above_hull_meV_per_atom": 37, "magnetic_order": "none"}, "notes_on_the_results": {"notes": ["The zone's boundary is listed only where a wave doubles the cell. The softest mode there has 64% of its kinetic energy on Cd and 36% on Se. Cd moves furthest."]}, "run_times": {"this_property": ["r²SCAN+rVV10 single point, 5 runs (8 atoms, 128 k-points): 27 to 63 s each on 4 vCPUs (AMD EPYC), summing to 4.3 min.", "r²SCAN+rVV10 single point, 16 runs: from 15 s (16 atoms, 64 k-points) to 69 s (32 atoms, 32 k-points) on 16 vCPUs (AMD EPYC), summing to 9.3 min.", "r²SCAN DFPT permittivity and Born charges with their ground state (8 atoms, 5×5×5 k-mesh, further k-points of its own for the field's response): 50 s on 4 vCPUs (Intel Xeon 6975P-C).", "phonopy, phonon spectrum and thermal properties from given force constants (8 atoms): 2 s on 4 vCPUs (AMD EPYC).", "phonopy, phonon density of states from given force constants (8 atoms): 2 s on 4 vCPUs (AMD EPYC).", "phonopy, phonon dispersion from given force constants (8 atoms): 2 s on 4 vCPUs (AMD EPYC).", "Together these used 2.8 vCPU-hours."]}}